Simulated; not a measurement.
{"formula": "SrCeAgSe3", "space_group": "Cmcm", "property": "orbital make-up of the electronic states", "method": {"name": "r²SCAN+rVV10, with Löwdin's projections of the states", "program": "our DFT code", "known_error": "In our tests on 61 crystals, our DFT code and VASP agreed within 0.05 eV on a centre and 1 point on a share nine times in ten, but another choice of orbitals often changes a share by 10 to 60% of itself, and typically moves a centre by 0.1 eV, or by 0.3 for an early metal's d and 0.7 for a metal's p."}, "notes": ["Our DFT code projects the states on free atoms' orbitals, made orthogonal by Löwdin's method, and our own script averages over energy, so counts and shares are approximate.", "A shell's centre is the mean energy of the middle 80% of its filled states, over all its element's atoms, and its marks are the means around their 10% and 90% points. Its count includes its share of the bonds, so a formally empty shell has one too.", "Energies are from the valence-band top, and states are counted down to −12 eV, or −17 for Ce 5d and Se 4p. A shell may have gaps between its marks, so its centre is a mean and needn't be a level. Weight in a distant band can pull a mark far out, and the centre too.", "The shares of the highest filled and the lowest empty state are means over any states that are degenerate with them. Those within 0.3 eV can differ, since a flatter band nearby can outweigh that state.", "The rest of the states lies in shells that aren't named, such as most elements' outer s, or in no orbital, as between the atoms. Most metals' empty p shells aren't projected on, so their neighbours' counts and shares take in part of that weight.", "The empty d shell of Sr is projected on for the shares, and not for the counts.", "The d shells of Sr and Ce are wide enough to take in part of the neighbours' states, so their weight in the filled states can be too high.", "These states are calculated without spin–orbit coupling, which would split Ce 4f and Se 4p.", "The remaining notes are on the crystal's structure and ground state.", "r²SCAN leaves the 4f electron of trivalent Ce at the Fermi level, which can make an insulator a metal. A partly filled 4f shell has several states in r²SCAN, and a calculation can end in one that is up to 0.1 eV per atom above the lowest.", "r²SCAN+rVV10 can choose the wrong magnetic order, or give one to a crystal that really has none."], "caution": "The crystal's structure or ground state is in some doubt; see the notes after the results.", "values": {"filled_shells": {"Ag 4d": {"electrons_per_atom": 9.8, "centre_eV": -4.83, "lower_mark_eV": -5.5, "upper_mark_eV": -2.6}, "Ce 5d": {"electrons_per_atom": 1.9, "centre_eV": null, "lower_mark_eV": null, "upper_mark_eV": -1.9}, "Ce 4f": {"electrons_per_atom": 1.3, "centre_eV": -0.22, "lower_mark_eV": -2.0, "upper_mark_eV": 0.0}, "Se 4p": {"electrons_per_atom": 4.9, "centre_eV": -2.96, "lower_mark_eV": -5.0, "upper_mark_eV": -1.6}}, "shares_within_0.3_eV_of_the_valence_band_top_percent": {"Ce 4f": 99}, "shares_within_0.3_eV_of_the_conduction_band_bottom_percent": {"Ce 4f": 88, "Ce 5d": 5, "Sr 4d": 3, "Se 4p": 3, "the rest": 2}, "shares_of_the_highest_filled_state_percent": {"Ce 4f": 99, "Se 4p": 1}, "shares_of_the_lowest_empty_state_percent": {"Ce 5d": 60, "Sr 4d": 24, "Se 4p": 6, "Ag 4d": 3, "the rest": 6}}, "structure": {"cell": {"a": 4.258, "b": 13.767, "c": 10.965}, "sites": [["Ag", "4c", 0, 0.4752, 0.25], ["Sr", "4c", 0, 0.7541, 0.25], ["Ce", "4a", 0, 0, 0], ["Se", "4c", 0, 0.0906, 0.25], ["Se", "8f", 0, 0.3558, 0.0643]], "relaxed_in": "r²SCAN+rVV10", "starting_structure": "a calculated one from the Open Quantum Materials Database"}, "ground_state": {"method": "r²SCAN+rVV10", "program": "our DFT code", "energy_above_hull_meV_per_atom": 5, "magnetic_order": "antiferromagnetic", "kind_of_order_is_decided_in_this_method": false}, "notes_on_the_results": {"notes": ["Part of Ce 5d lies far down, among the s bands, which pull its lower mark down to −11.4 eV, and can pull its centre too, which comes out at −3.92 eV, so neither is given as a value.", "The remaining notes are on the crystal's structure and ground state.", "The magnetic order is undecided, since the states that were compared may fill their orbitals differently.", "Beside the open 4f shell of trivalent Ce, the gap in r²SCAN+rVV10 usually opens at the 4f levels, and one of this size was typically a third of HSE06's in our tests."]}, "run_times": {"this_property": ["Our DFT code, r²SCAN+rVV10 single point with density of states, 2 runs (24 atoms, 60 k-points, 280-point k-mesh for the density of states, spin-polarised): 5.1 to 7.5 min each on 16 vCPUs (Intel Xeon).", "Of these, the runs added for the analysis of the shells (methods run: r²SCAN+rVV10) used 82 vCPU-minutes.", "Of these, the runs added for the analysis of the band edges (methods run: r²SCAN+rVV10) used 2.0 vCPU-hours.", "A calculation may also rest on runs that weren't added for it."]}}